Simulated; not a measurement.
{"formula": "Pb2Cu(OH)4Cl2", "space_group": "P4mm", "property": "surface energy and band edges", "of": {"face": "(1 0 1)", "terminations": ["PbO2, with 2 H at 0.34 Å beneath it as cut", "Cl, with 2 H at 0.29 Å beneath it as cut"]}, "method": {"name": "r²SCAN+rVV10 on a slab", "program": "dft"}, "notes": ["The cut breaks 8.6 Pb–Cl (3.19 to 3.36 Å) and 4.3 Pb–O (2.45 Å) bonds per nm², besides 4.3 H–Cl (2.34 Å) and 2.1 Cu–Cl (2.94 Å) contacts, for the two new faces together.", "The slab's two sides differ, so its energy and stress are their means, and any pair of numbers is in the order of the terminations.", "The slab is bare and stoichiometric. A learned potential (PET-OMat) chose its cut.", "The values leave out spin–orbit coupling.", "The remaining notes are on the crystal's structure and ground state.", "r²SCAN binds monovalent Cu in oxides too weakly against divalent Cu and the metal, by about 0.1 eV for each Cu atom in our test against measurement. So it makes Cu₂O unstable against CuO and Cu, though the real one is stable. r²SCAN binds monovalent Cu in halides too weakly against divalent Cu and the metal, by 0.3 to 0.5 eV for each Cu atom in our tests against measurement. So it makes the real CuCl, CuBr and CuI unstable, and halides with less Cu too stable.", "Without a U, the gap in r²SCAN+rVV10 of a compound with moments on an open d shell can be several times too narrow.", "r²SCAN+rVV10 can choose the wrong magnetic order, or give one to a crystal that really has none."], "caution": "Some of these results are doubtful; see the notes after them.", "structure": {"cell": {"a": 5.838, "c": 5.455}, "sites": [["Pb", "2c", 0.5, 0, 0], ["Cu", "1a", 0, 0, 0.3008], ["O", "4d", 0.235, 0.235, 0.2415], ["H", "4d", 0.3, 0.3, 0.3902], ["Cl", "1a", 0, 0, 0.7623], ["Cl", "1b", 0.5, 0.5, 0.6938]], "relaxed_in": "r²SCAN+rVV10", "starting_structure": "a measured one from the Crystallography Open Database", "slab": {"atoms": 130, "thickness_A": 19.9, "surface_cell": {"a": 7.99, "b": 11.68, "gamma": 90.0}}}, "values": {"mean_surface_energy_J_per_m2": null, "ionisation_energy_eV": null, "electron_affinity_eV": null}, "ground_state": {"method": "r²SCAN+rVV10", "program": "dft", "energy_above_hull_meV_per_atom": 5, "magnetic_order": "antiferromagnetic"}, "notes_on_the_results": {"notes": ["As cut, the slab has an electric field inside, from a polar cut or from charge that passes between its sides, and it wasn't relaxed. Another termination of this face needn't have one. Such a field tilts a slab's levels, and makes its energy depend on its thickness. So its figures are unreliable, and none is given as a value."], "on_the_method": {"known_error": "None applies, since it gives no value."}}, "run_times": {"this_property": ["The learned potential PET-OMat, first guess at the structure, which DFT may not use (26 atoms): 16 s on 4 vCPUs (AMD EPYC).", "The learned potential PET-OMat, screening and relaxations of candidate slabs, 10 runs: from 9 s (at most 96 atoms) to 4.9 min (at most 200 atoms, 7 faces) on 16 vCPUs, summing to 22 min.", "r²SCAN+rVV10 single point, 28 runs (spin-polarised): from 10 s (26 atoms, 45 k-points) to 7.8 min (208 atoms, 6 k-points, cell with vacuum) on 16 vCPUs, summing to 60 min.", "r²SCAN+rVV10 single point, 2 runs (26 atoms, spin-polarised): 22 s (40 k-points) and 30 s (36 k-points) on 4 vCPUs.", "r²SCAN+rVV10 single point, 4 runs (208 atoms, spin-polarised, cell with vacuum): from 5.6 min (25 k-points) to 29 min (21 k-points) on 32 vCPUs, summing to 57 min.", "r²SCAN+rVV10 relaxation in a fixed cell, 2 runs (4 k-points, spin-polarised, cell with vacuum, 7 steps): 2.7 min (130 atoms) and 5.4 min (208 atoms) on 16 vCPUs (AMD EPYC).", "r²SCAN+rVV10 single point with band energies (208 atoms, 4 k-points, bands at 10 k-points, spin-polarised, cell with vacuum): 6.8 min on 16 vCPUs (AMD EPYC).", "r²SCAN+rVV10 single point with band energies (26 atoms, 3×3×3 k-mesh, bands at 1 k-point, spin-polarised): 19 s on 4 vCPUs (Intel Xeon).", "HSE06 single point with band energies (26 atoms, 3×3×3 k-mesh, bands at 3 k-points, spin-polarised): 52 s on 16 vCPUs (AMD EPYC).", "HSE06 single point (130 atoms, 2 k-points, spin-polarised, cell with vacuum): 6.9 min on 16 vCPUs (AMD EPYC).", "Together these used 59 vCPU-hours.", "These runs were for 10 cuts of its faces together."]}}